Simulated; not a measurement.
{"formula": "Y4C5", "space_group": "Pbam", "property": "core-level shift in X-ray photoemission", "of": {"line": "Y 3d", "reference": "yttrium, in space group 194"}, "method": {"name": "r²SCAN without spin–orbit coupling, with a core electron lifted to the Fermi level on one atom in a supercell of 72 atoms, and the valence electrons relaxed (ΔSCF). Our own script subtracts the reference crystal's result", "program": "VASP 6.6.1", "known_error": "In our tests on 43 lines of metals it missed the measured shifts by 0.3 eV on average, and Pd's and Pt's in intermetallics were about 0.6 too high."}, "notes": ["The sites of Y are numbered as the structure lists them, and a value without a site is the mean over its atoms.", "A positive shift is a higher binding energy than the reference's. The initial-state part is from the level's depth in the ground state, and the screening part is positive where the hole is screened less well than in the reference. Satellites, vibrations and surfaces are left out.", "The level's depth is from the crystal's own cell, and the screening part from two runs of the supercell with the same settings, with the hole and without. There the hole's atom is a species of its own, and the others may have softer PAW files.", "The reference was calculated at its measured structure."], "structure": {"cell": {"a": 6.592, "b": 11.963, "c": 3.673}, "sites": [["Y", "4g", 0.1067, 0.1957, 0], ["Y", "4h", 0.2434, 0.9574, 0.5], ["C", "2a", 0, 0, 0], ["C", "4h", 0.0992, 0.656, 0.5], ["C", "4h", 0.1387, 0.7645, 0.5]], "relaxed_in": "r²SCAN", "starting_structure": "a calculated one from the Materials Project"}, "values": {"binding_energy_from_the_fermi_level_eV": 155.48, "binding_energy_shift_eV": -0.32, "initial_state_part_eV": -0.84, "screening_part_eV": 0.52, "binding_energy_from_the_fermi_level_by_site_eV": {"Y1": 155.57, "Y2": 155.39}, "binding_energy_shift_by_site_eV": {"Y1": -0.23, "Y2": -0.41}, "initial_state_part_by_site_eV": {"Y1": -0.74, "Y2": -0.95}, "screening_part_by_site_eV": {"Y1": 0.51, "Y2": 0.54}, "counted_from": "the Fermi level", "reference_counted_from": "the Fermi level"}, "ground_state": {"method": "r²SCAN", "program": "our DFT code", "energy_above_hull_meV_per_atom": 0, "magnetic_order": "none"}, "run_times": {"this_property": ["VASP, r²SCAN ground state with its core levels, 2 runs: 54 s (2 atoms, 3,888 k-points) and 4.4 min (18 atoms, 300 k-points) on 16 vCPUs.", "VASP, r²SCAN ΔSCF core-level binding energy from a ground state and a core-hole run, 3 runs: from 9.4 min (36 atoms, 3×3×3 k-mesh) to 22 min (72 atoms, 32 k-points) on 16 vCPUs (AMD EPYC), summing to 52 min.", "Together these used 15 vCPU-hours.", "Its runs, timed or not, include those on its reference."]}}